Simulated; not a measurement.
{"formula": "SrOsCl6", "space_group": "R-3m", "property": "effective masses", "method": {"name": "r²SCAN+rVV10 without spin–orbit coupling or phonons, as the bare bands' conductivity masses, averaged over each edge's carriers at 300 K", "program": "The DFT code and BoltzTraP2 26.3.1"}, "notes": ["A carrier's mass is the harmonic mean over directions.", "The distance to the next band is the least at one k-point, among the states within 0.1 eV of the edge.", "The moments are held in their order, which a real crystal may have lost at 300 K. Another order, even of nearly the same energy, can halve or double a heavy mass.", "The remaining notes are on the crystal's structure and ground state.", "Without a U, the gap in r²SCAN+rVV10 of a compound with moments on an open d shell can be several times too narrow.", "With spin–orbit coupling a gap in r²SCAN+rVV10 is usually too narrow, so it needn't be nearer the real one than the gap without.", "The magnetic orders were compared without spin–orbit coupling, which is strong on Os, and can change which is lowest.", "r²SCAN+rVV10 can choose the wrong magnetic order, or give one to a crystal that really has none."], "caution": "Some of these results are doubtful; see the notes after them.", "values": {"electron_mass_mₑ": 5.6, "electron_masses_by_direction_mₑ": {"in the ab plane": 5.7, "along c": 5.2}, "electron_density_of_states_mass_mₑ": 8.9, "effective_density_of_conduction_states_at_300_K_per_cm3": 6.7e+20, "distance_to_the_next_conduction_band_of_its_spin_eV": 0.0, "hole_mass_mₑ": 7.6, "hole_masses_by_direction_mₑ": {"in the ab plane": 10, "along c": 4.9}, "hole_density_of_states_mass_mₑ": 6.6, "effective_density_of_valence_states_at_300_K_per_cm3": 4.3e+20, "distance_to_the_next_valence_band_of_its_spin_eV": 0.49}, "structure": {"cell": {"a": 9.27, "c": 7.905}, "sites": [["Sr", "3a", 0, 0, 0], ["Os", "3b", 0, 0, 0.5], ["Cl", "18h", 0.116, 0.884, 0.6753]], "relaxed_in": "r²SCAN+rVV10", "starting_structure": "a calculated one, made by putting other elements into a structure from the Materials Project or the Crystallography Open Database and relaxing it with the learned potential PET-OMat"}, "ground_state": {"method": "r²SCAN+rVV10", "program": "dft", "energy_above_hull_meV_per_atom": 75, "magnetic_order": "antiferromagnetic"}, "notes_on_the_results": {"notes": ["Spin–orbit coupling, which is left out, takes much of r²SCAN+rVV10's gap, so the real masses may be far from these, and even several times lighter.", "The gap of these bands, 0.51 eV, is well under HSE06's, 1.64, so their edges may be other states than the real ones, or have other shapes.", "The magnetic cell is twice as large as the crystal's primitive cell. That folds the bands, so the next band can be the same one, brought from another wavevector.", "The remaining notes are on the crystal's structure and ground state.", "The crystal's relaxation moved far from the starting structure.", "The crystal's strongest bonds, judged by their lengths, formed chains before its relaxation, and now form a three-dimensional network.", "By the formula's charges, its Os has four 5d electrons, and in an octahedron spin–orbit coupling usually leaves such an ion with no moment (J = 0). So the real crystal may well have no moments on Os, and no order of them. In our tests K₂OsBr₆ and Ba₂YIrO₆ kept their moments even with the coupling, though both are really non-magnetic (Warzanowski et al., doi:10.1103/PhysRevB.108.125120, 2023; and Hammerath et al., arXiv:1707.06027, 2017)."], "on_the_method": {"known_error": "We have no test on magnets or on bands as narrow as its electrons' and holes', whose masses depend strongly on the functional, and whose real carriers often hop as small polarons."}}, "run_times": {"this_property": ["r²SCAN+rVV10 single point with band energies, 5 runs (16 atoms, 5×5×5 k-mesh, spin-polarised): from 17 s (bands at 26 k-points) to 80 s (bands at 320 k-points) on 16 vCPUs (Intel Xeon), summing to 3.4 min.", "BoltzTraP2, band interpolation and Boltzmann transport (16 atoms, 6 bands, 194 irreducible k-points): 5 s on 4 vCPUs (AMD EPYC).", "Together these used 55 vCPU-minutes."]}}